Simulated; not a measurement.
{"formula": "Mg9Sn5", "space_group": "R-3", "property": "Mössbauer parameters", "of": {"nucleus": "119Sn"}, "method": {"name": "r²SCAN", "program": "dft", "known_error": "In our tests its isomer shifts missed 27 measured ones by 0.12 mm/s on average, and its splittings were typically a quarter off, and too large for tin(II)."}, "notes": ["The parameters are for atoms at rest. Velocities are for the γ ray of 23.87 keV. The splitting has the sign of eQVzz, for the excited level's tabulated quadrupole moment Q of −132 mb (Stone, IAEA, INDC(NDS)-0833, 2021). A site's number counts its element's sites in the structure's order.", "The isomer shift is against CaSnO₃ or SnO₂, from the density at the nucleus by a straight line that is fitted to the measured shifts of 27 sites. How well it ranks similar crystals hasn't been tested.", "Spin–orbit coupling is left out, which can move the gradients at and beside Sn. In our tests it moved some heavy elements' by next to nothing, and Bi's in Bi₂Se₃ by over half.", "Where the asymmetry is near 1, the signs and Vzz's axis say little."], "caution": "The crystal's structure or ground state is in some doubt; see the notes after the results.", "structure": {"cell": {"a": 13.19, "c": 13.382}, "sites": [["Mg", "18f", 0.0729, 0.2385, 0.083], ["Mg", "18f", 0.078, 0.239, 0.4152], ["Mg", "18f", 0.0786, 0.2254, 0.7514], ["Sn", "6c", 0, 0, 0.134], ["Sn", "6c", 0, 0, 0.3646], ["Sn", "18f", 0.0005, 0.3386, 0.2499]], "relaxed_in": "r²SCAN", "starting_structure": "a calculated one from the Materials Project"}, "values": {"sites": {"Sn1": {"isomer_shift_mm_per_s": 2.07, "quadrupole_splitting_mm_per_s": -1.74, "Vzz_1e21_V_per_m2": 21.0, "asymmetry": 0, "Vzz_axis": "along c (towards a neighbouring Sn)"}, "Sn2": {"isomer_shift_mm_per_s": 2.07, "quadrupole_splitting_mm_per_s": -1.76, "Vzz_1e21_V_per_m2": 21.2, "asymmetry": 0, "Vzz_axis": "along c (towards a neighbouring Sn)"}, "Sn3": {"isomer_shift_mm_per_s": 1.8, "quadrupole_splitting_mm_per_s": -0.14, "Vzz_1e21_V_per_m2": 1.55, "asymmetry": 0.86, "Vzz_axis": "at 70° to its shortest bond (to Mg)"}}, "mean_isomer_shift_mm_per_s": 1.91}, "ground_state": {"method": "r²SCAN", "program": "dft", "energy_above_hull_meV_per_atom": 42, "magnetic_order": "none"}, "notes_on_the_results": {"notes": ["By Löwdin's projections, Sn1's valence shell holds 1.71 s and 3.94 p electrons, of which the p orbital along the axis of Vzz holds 0.98 electrons, and the two across it 1.48 each on average; Sn2's valence shell holds 1.72 s and 3.95 p electrons, of which the p orbital along the axis of Vzz holds 0.99 electrons, and the two across it 1.48 each on average; Sn3's valence shell holds 1.71 s and 4.53 p electrons, of which the p orbital along the axis of Vzz holds 1.49 electrons, and the two across it 1.52 each on average. These counts move charge from anions to cations, so they compare only between sites with like neighbours, and to about 0.03 electron. In our tests such counts followed large changes of a gradient, but not always those of about 10%. In a few test crystals an s electron was worth about +3.6 mm/s of shift, and a p electron −0.4.", "The remaining notes are on the crystal's structure and ground state.", "The crystal's relaxation began in space group R3 with 28 atoms in the primitive cell, and ended within 0.03 Å of the higher symmetry of space group R-3.", "The ground state's bands, in r²SCAN, touch or overlap only slightly, and that functional can close a real gap."]}, "run_times": {"this_property": ["r²SCAN single point with electric field gradients (28 atoms, 81 k-points): 18 s on 16 vCPUs (AMD EPYC).", "r²SCAN single point (28 atoms, 81 k-points): 29 s on 16 vCPUs (AMD EPYC).", "Together these used 13 vCPU-minutes."]}}